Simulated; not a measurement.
{"formula": "Yb5Re2O12", "space_group": "C2/m", "property": "plasma frequency and Fermi velocity", "method": {"name": "r²SCAN", "program": "The DFT code and BoltzTraP2 26.3.1", "known_error": "In our tests on 28 metals, its plasma frequencies missed the measured ones by 13% in the median and were mostly too high, most of all in the magnets Fe and FeSn, at 1.7 and 2.6 times the measured."}, "notes": ["BoltzTraP2 interpolated the bands from 657 irreducible k-points. The sums over the Fermi surface are at 300 K, without spin–orbit coupling. The plasma frequency is Drude's, unscreened. All electrons are taken to have one mean free path λ, which isn't calculated. Correlations that make electrons heavier are left out.", "These are the figures of the magnetic order that is given, and can change much with that order.", "The remaining notes are on the crystal's structure and ground state.", "r²SCAN binds trivalent Yb too weakly, by about 0.6 eV for each Yb atom beyond its usual error, and divalent YbCl₂ by 0.4, in our tests against measurement. It also puts Yb's filled 4f levels too high, which narrows the gap of a compound of divalent Yb or closes it.", "r²SCAN can give a metal moments that are too large, or that the real one lacks, and can choose the wrong order."], "caution": "The crystal's structure or ground state is in some doubt; see the notes after the results.", "structure": {"cell": {"a": 12.239, "b": 5.577, "c": 7.462, "beta": 108.13}, "sites": [["Yb", "2a", 0, 0, 0], ["Yb", "4i", 0.3034, 0, 0.1381], ["Yb", "4i", 0.3164, 0, 0.6816], ["Re", "4h", 0, 0.2151, 0.5], ["O", "4i", -0.0001, 0, 0.7065], ["O", "4i", 0.4981, 0, 0.3224], ["O", "8j", 0.1539, 0.2519, 0.0736], ["O", "8j", 0.1626, 0.2501, 0.5816]], "relaxed_in": "r²SCAN", "starting_structure": "a calculated one from the Alexandria database"}, "values": {"plasma_frequency_eV": 0.49, "rms_fermi_velocity_1e5_m_per_s": 0.47, "resistivity_times_mean_free_path_1e-16_ohm_m2": 127, "lowest_plasma_frequency_eV": 0.2, "highest_plasma_frequency_eV": 0.67, "resistivity_times_mean_free_path_along_best_axis_1e-16_ohm_m2": 76.0, "resistivity_times_mean_free_path_along_worst_axis_1e-16_ohm_m2": 399, "spin_polarisation_of_current_percent": -99}, "ground_state": {"method": "r²SCAN", "program": "dft", "energy_above_hull_meV_per_atom": 0, "magnetic_order": "ferromagnetic", "kind_of_order_is_decided_in_this_method": false}, "notes_on_the_results": {"notes": ["The plasma frequency is 0.67 eV along b, 0.49 at 3° from a and 0.20 at 3° from the normal to the ab plane, with a root mean square of 0.49.", "The resistivity times λ is 76.0 × 10⁻¹⁶ Ω m² along b, 125 at 3° from a and 399 at 3° from the normal to the ab plane, with a harmonic mean of 127.", "The mean plasma frequency is 0.04 eV for the majority spin and 0.49 eV for the minority spin, which add in squares. In these sums the two spins have 0.00 and 0.54 states per eV and atom. With one relaxation time, the current's spin polarisation is 99%, in favour of the minority spin.", "The remaining notes are on the crystal's structure and ground state.", "The magnetic order is undecided, since the lowest states are too close to rank with confidence.", "With an open 4f shell on Yb, the crystal may really have a gap: in our tests r²SCAN left none in NaYbS₂, to which HSE06 gave 2.2 eV."]}, "run_times": {"this_property": ["r²SCAN single point with band energies, 6 runs (19 atoms, 400 k-points, spin-polarised): from 82 s (bands at 95 k-points) to 2.8 min (bands at 320 k-points) on 16 vCPUs (Intel Xeon), summing to 12 min.", "BoltzTraP2, band interpolation and Boltzmann transport, 3 runs (19 atoms, 9 bands): from 3 s (95 irreducible k-points) to 8 s (657 irreducible k-points) on 4 vCPUs (AMD EPYC), summing to 14 s.", "Together these used 3.3 vCPU-hours."]}}